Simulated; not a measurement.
{"formula": "YBiCu2O2S2", "space_group": "P4mm", "property": "phonon spectrum", "method": {"name": "harmonic phonons by finite displacements in r²SCAN", "program": "The DFT code for the forces and phonopy 4.13 for the interpolation, with our own scripts for the force constants and sums", "known_error": "In our tests of r²SCAN on insulators without moments, the highest optical frequency at Γ, without any longitudinal shift, was typically 1.3% from the measured one (91 crystals) and the entropy at 298 K 1.2% (62), with nine in ten within about 6 and 4%, but one soft polar mode was 30% too low."}, "notes": ["The force constants are from frozen waves at 8 distinct wavevectors, on a superlattice that is at least 10 Å across.", "The LO–TO splitting is from Born charges and ε∞ found by perturbation theory with r²SCAN.", "The optical frequencies at Γ are without the shift of the longitudinal modes.", "The sums over the modes are given whether or not the crystal survives to each temperature, and leave out anharmonicity and thermal expansion.", "An instability between the calculated wavevectors could be missed, as could a weak one to a uniform strain.", "The Debye temperature is that of a Debye spectrum with the same mean frequency, and can lie far from the usual one, which rests on the sound waves.", "The dispersion's lines are in the reciprocal axes of the conventional cell, and run from Γ up to the wave that doubles the primitive cell. A point with * is interpolated, which is least sure for the lowest branches, and can make a real mode imaginary. At ζ = 0 the longitudinal modes have their shift for that direction.", "The vibrations are calculated without spin–orbit coupling, which can shift them with such heavy atoms.", "The remaining notes are on the crystal's structure and ground state.", "r²SCAN binds monovalent Cu in oxides too weakly against divalent Cu and the metal, by about 0.1 eV for each Cu atom in our test against measurement. So it makes Cu₂O unstable against CuO and Cu, though the real one is stable.", "r²SCAN puts Cu's and Ag's filled d levels too high, so such a compound's gap is typically 0.6 to 1.1 eV too narrow, and can close.", "With spin–orbit coupling a gap in r²SCAN is usually too narrow, so it needn't be nearer the real one than the gap without."], "structure": {"cell": {"a": 3.826, "c": 8.506}, "sites": [["Y", "1a", 0, 0, 0], ["Bi", "1b", 0.5, 0.5, 0.285], ["Cu", "2c", 0.5, 0, 0.6555], ["O", "2c", 0.5, 0, 0.1411], ["S", "1a", 0, 0, 0.4923], ["S", "1b", 0.5, 0.5, 0.8301]], "relaxed_in": "r²SCAN", "starting_structure": "a calculated one from the Open Quantum Materials Database"}, "values": {"has_imaginary_modes": false, "highest_frequency_cm-1": 579, "optical_frequencies_at_gamma_cm-1": [49, 49, 88, 88, 88, 97, 102, 102, 141, 141, 179, 210, 228, 228, 291, 332, 332, 372, 478, 499, 499], "highest_longitudinal_frequency_at_gamma_cm-1": 556, "frequencies_at_zone_boundary_cm-1": {"Z": [28, 28, 44, 44, 68, 81, 88, 88, 89, 115, 115, 138, 138, 199, 225, 225, 250, 291, 332, 332, 372, 499, 499, 556], "A": [41, 68, 68, 92, 96, 102, 105, 105, 109, 153, 212, 212, 231, 231, 244, 260, 272, 272, 275, 310, 337, 337, 534, 578], "M": [41, 69, 69, 92, 93, 101, 103, 103, 111, 153, 213, 213, 235, 235, 247, 260, 268, 268, 275, 310, 337, 337, 535, 579], "X": [62, 67, 72, 73, 76, 81, 90, 97, 105, 124, 164, 181, 212, 212, 212, 225, 276, 277, 366, 402, 417, 451, 465, 500], "R": [64, 66, 71, 74, 77, 83, 89, 93, 103, 124, 162, 190, 203, 212, 213, 227, 274, 280, 366, 401, 417, 451, 467, 500]}, "dispersion_cm-1": {"(ζ, 0, 0)": {"ζ = 0": [0, 0, 0, 49, 53, 88, 89, 91, 97, 102, 115, 141, 179, 187, 210, 228, 232, 291, 332, 372, 436, 478, 499, 499], "ζ = 1/8*": [25, 25, 50, 53, 60, 84, 89, 90, 98, 107, 133, 144, 184, 195, 207, 227, 238, 287, 340, 369, 442, 464, 496, 503], "ζ = 1/4*": [44, 50, 61, 68, 77, 85, 87, 89, 102, 116, 151, 167, 196, 198, 210, 224, 252, 283, 362, 364, 435, 456, 486, 504], "ζ = 3/8*": [56, 67, 69, 72, 76, 80, 85, 101, 104, 122, 160, 182, 202, 209, 217, 219, 266, 281, 364, 394, 412, 462, 468, 501], "ζ = 1/2": [62, 67, 72, 73, 76, 81, 90, 97, 105, 124, 164, 181, 212, 212, 212, 225, 276, 277, 366, 402, 417, 451, 465, 500]}, "(ζ, ζ, 0)": {"ζ = 0": [0, 0, 0, 49, 53, 88, 89, 91, 97, 102, 115, 141, 179, 187, 210, 228, 232, 291, 332, 372, 436, 478, 499, 499], "ζ = 1/8*": [35, 39, 56, 59, 69, 79, 85, 96, 96, 127, 132, 158, 187, 196, 207, 235, 238, 284, 322, 371, 451, 461, 482, 513], "ζ = 1/4": [53, 64, 70, 74, 76, 85, 94, 97, 98, 154, 168, 194, 194, 206, 224, 250, 251, 277, 304, 361, 407, 429, 498, 541], "ζ = 3/8*": [47, 70, 70, 83, 91, 96, 97, 104, 105, 154, 200, 208, 223, 224, 238, 259, 262, 274, 290, 339, 355, 360, 525, 568], "ζ = 1/2": [41, 69, 69, 92, 93, 101, 103, 103, 111, 153, 213, 213, 235, 235, 247, 260, 268, 268, 275, 310, 337, 337, 535, 579]}, "(0, 0, ζ)": {"ζ = 0": [0, 0, 0, 49, 49, 88, 89, 89, 102, 102, 103, 141, 141, 205, 228, 228, 246, 291, 332, 332, 372, 499, 499, 556], "ζ = 1/8*": [10, 10, 20, 49, 49, 88, 88, 88, 102, 104, 104, 141, 141, 204, 227, 227, 246, 291, 332, 332, 372, 499, 499, 556], "ζ = 1/4*": [19, 19, 40, 47, 47, 88, 88, 89, 97, 108, 108, 140, 140, 202, 227, 227, 248, 291, 332, 332, 372, 499, 499, 556], "ζ = 3/8*": [26, 26, 45, 45, 57, 88, 88, 88, 89, 113, 113, 138, 138, 200, 226, 226, 249, 291, 332, 332, 372, 499, 499, 556], "ζ = 1/2": [28, 28, 44, 44, 68, 81, 88, 88, 89, 115, 115, 138, 138, 199, 225, 225, 250, 291, 332, 332, 372, 499, 499, 556]}}, "density_of_states": {"bin_width_cm-1": 40, "percent_of_modes": [1, 18, 19, 5, 8, 13, 9, 3, 4, 5, 3, 3, 4, 3, 1]}, "mean_frequency_cm-1": 215, "mean_frequency_by_element_cm-1": {"Y": 170, "Bi": 102, "Cu": 92, "O": 411, "S": 219}, "debye_temperature_of_the_mean_frequency_K": 412, "widest_gap_cm-1": 0, "zero_point_energy_meV_per_atom": 39.9, "vibrational_free_energy_meV_per_atom": {"50 K": 39, "100 K": 35, "200 K": 17, "298 K": -11, "600 K": -138, "1000 K": -364}, "vibrational_entropy_J_per_K_mol_atoms": {"50 K": 4.1, "100 K": 11.3, "200 K": 23.1, "298 K": 31.5, "600 K": 47.9, "1000 K": 60.4}, "isochoric_heat_capacity_J_per_K_mol_atoms": {"50 K": 7.3, "100 K": 13.7, "200 K": 19.9, "298 K": 22.2, "600 K": 24.2, "1000 K": 24.7}, "isochoric_specific_heat_at_298_K_J_per_g_K": 0.341, "mean_on_site_force_constant_N_per_m": {"Y": 179, "Bi": 174, "Cu": 40, "O": 168, "S": 98}, "rms_displacement_along_one_axis_at_298_K_Å": {"Y": 0.079, "Bi": 0.081, "Cu": 0.143, "O": 0.081, "S": 0.095}, "rms_displacement_along_one_axis_at_0_K_Å": {"Y": 0.037, "Bi": 0.031, "Cu": 0.058, "O": 0.054, "S": 0.053}, "rms_displacement_by_axis_at_298_K_Å": {"Y": {"c": 0.083, "perpendicular to c": 0.076}, "Bi": {"c": 0.081, "perpendicular to c": 0.081}, "Cu": {"c": 0.142, "perpendicular to c": 0.143}, "O": {"c": 0.091, "perpendicular to c": 0.076}, "S": {"c": 0.093, "perpendicular to c": 0.096}}}, "ground_state": {"method": "r²SCAN", "program": "dft", "energy_above_hull_meV_per_atom": 25, "magnetic_order": "none"}, "notes_on_the_results": {"notes": ["The zone's boundary is listed only where a wave doubles the cell. The softest mode there has 71% of its kinetic energy on Bi and 20% on Y, and moves the atoms mostly perpendicular to c. Bi moves furthest.", "The spectrum has no gap wider than 6 cm⁻¹."]}, "run_times": {"this_property": ["r²SCAN single point, 13 runs (8 atoms, 256 k-points): 15 to 34 s each on 4 vCPUs (AMD EPYC), summing to 5.8 min.", "r²SCAN single point, 44 runs: from 13 s (16 atoms, 128 k-points) to 48 s (32 atoms, 64 k-points) on 16 vCPUs (AMD EPYC), summing to 18 min.", "r²SCAN DFPT permittivity and Born charges with their ground state (8 atoms, 192 k-points, further k-points of its own for the field's response): 28 s on 16 vCPUs (AMD EPYC).", "phonopy, phonon spectrum and thermal properties from given force constants (8 atoms): 2 s on 4 vCPUs (AMD EPYC).", "phonopy, phonon density of states from given force constants (8 atoms): 2 s on 4 vCPUs (AMD EPYC).", "phonopy, phonon dispersion from given force constants (8 atoms): 1 s on 4 vCPUs (AMD EPYC).", "Together these used 5.3 vCPU-hours."]}}